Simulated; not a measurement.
{"fragment": "N2H4", "formula": "H4N2", "covered_by": "PhEt*, 3 in the cell, or 1.7 a nm²", "abbreviations": {"PhEt": "ethylbenzene, C8H10"}, "face": "Mo(110)", "about": "Part of a network of reactions for the thermal atomic layer deposition of Mo on itself. The slab was cut from the crystal at rev-vdW-DF2's lattice (a = 3.149 Å), and is 6.7 Å thick, with its lowest 50% of atoms held. In rev-vdW-DF2's tests of this slab with Cl, CO and an adatom, a finer k-mesh than the energies' moved an energy of adsorption by up to 0.03 eV (1.5%), a wider cell (where the site was the same) by 0.02 eV (0.8%), and more held layers by 0.02 eV (0.9%), where the percentages are of those energies' mean size. ", "method": "Plane-wave PAW DFT in our DFT code. rev-vdW-DF2 made the structures and vibrations, from starts that learned potentials proposed, and r²SCAN+rVV10, optB88-vdW and RPBE are single points on those structures. optB88-vdW is close kin to rev-vdW-DF2, so their agreement shows little. RPBE has no dispersion, so it binds large fragments too weakly, to the slab and to each other. A star marks what is adsorbed. Energies are electronic, with no zero-point energy unless they say so. PET-MAD ran with D3 dispersion. The slab is Mo100, with its lowest 50 atoms held, in a cell of 1.75 nm² by 25 Å, with a dipole correction. Its k-mesh is 2×2 shifted for structures and 3×3 for energies, which are extrapolated from a Gaussian smearing of 0.2 eV. Each energy had a search for lower electronic states. rev-vdW-DF2's also tested for a magnet, and the other methods have spin only where it found one. In a bond or a structure the slab's atoms are marked (s) and the layer's (l), and z is from the slab's highest atom under the layer alone. Atoms count as bonded within 1.22 times the sum of their covalent radii plus 0.1 Å, and hollows of different stacking aren't told apart. Wavenumbers are with the slab held still, so by the reduced mass the stretch of a bond to one of its atoms is too low, by up to about half where that atom is much the lighter. The layer is held still too, so the stretch of a heavy atom's bond to one of its light atoms can be several times too low. The layer's copies are spectators, and whatever the equation names is added to them. Every structure has that same count, which stay whole on the slab but are arranged anew, and its energy is taken against the layer alone, as its own search arranged it, which needn't be the lowest way. What is added can squeeze the spectators into the rest of a small cell, which can cost more than on a wide face at this coverage. Only a metal atom that is added, bare or in a complex, may bond to spectators, and not if one of its ligands is their like. Any other bond to one counts as another species, and so as another step. Whether such a layer would form, or last at a process's temperature, isn't tested here.", "the_layer_alone_in_rev-vdW-DF2": {"copies_by_their_bonds": {"C to 1 Mo (×3); C to 2 Mo (×2); C to 3 Mo": 3}}, "known_errors": ["Against 9 binding energies of H, O and small molecules on Ru, Rh and Ir, derived from measurements, the mean absolute error was 0.33 eV (29% of the mean size) in rev-vdW-DF2, 0.49 (43%) in r²SCAN+rVV10, 0.33 (29%) in optB88-vdW and 0.29 (25%) in RPBE. In rev-vdW-DF2, all of them were too strong. RPBE's error is mostly that of NH₃ and two alkanes, which it binds too weakly or not at all. In rev-vdW-DF2, 7 differences between them of over 0.2 eV (0.61 on average) were 25% off, and 100% had the right sign. So rev-vdW-DF2 missed our pass mark (0.2 eV and 25%, with differences under 50% off and 85% right in sign). Trends between faces are barely tested. No measured case had a halogen, a precursor or a large ligand, or was on Mo or a compound.", "That check is of clean faces. Among spectators only two values were checked, water's binding among O on Ru and CO's barrier to burning among O on Rh (with 0.44 of a layer, against the measured 0.5), and the mean absolute error was 0.18 eV (20% of the mean size) in rev-vdW-DF2, 0.33 (37%) in r²SCAN+rVV10, 0.18 (21%) in optB88-vdW and 0.27 (30%) in RPBE. These are too few for a pass.", "A lower arrangement may exist. A fragment that is no step's reactant has seldom had such a start.", "Of 161 random states and tops on covered faces, a search twice as long from another seed found one lower by over 0.1 eV for 29 (18%), by 1.12 eV at most, and only a higher one for 25. It found one for 1 of the 2 that had none.", "In 14 random cases with no spin in the narrower cells, VASP's r²SCAN+rVV10 gave the saddles' heights over their two ends within 0.008 eV of this program's on average (1.0% of their mean size), and 0.04 eV at worst."], "search": "The learned potential PET-MAD relaxed 73 starts, and then 32 changes to the lowest. Another learned potential relaxed the lowest again. DFT relaxed 4 of the proposed structures.", "reaction": "N2H4(g) → N2H4*", "its_energy_eV": {"covered": {"rev-vdW-DF2": -1.29, "r²SCAN+rVV10": -1.37, "optB88-vdW": -1.29, "RPBE": -0.26, "range": "1.11 eV, 105% of their mean size (0.08 eV without RPBE)", "signs": "agree"}, "clean": {"rev-vdW-DF2": -1.73, "r²SCAN+rVV10": -1.88, "optB88-vdW": -1.71, "RPBE": -0.91}}, "rise_from_the_clean_face_eV": {"rev-vdW-DF2": 0.44, "r²SCAN+rVV10": 0.51, "optB88-vdW": 0.42, "RPBE": 0.65, "range": "0.23 eV, 46% of their mean size (0.09 eV without RPBE)", "signs": "agree"}, "in_rev-vdW-DF2": {"bonded": "N to 1 Mo (×2)", "bonded_on_the_clean_face": "N to 1 Mo (×2)", "bonds_to_the_slab_Å": {"N1–Mo(s)": [2.32], "N4–Mo(s)": [2.31]}, "own_bonds_Å": {"N1–H2": 1.03, "N1–H3": 1.03, "N1–N4": 1.46, "N4–H5": 1.04, "N4–H6": 1.03}, "bader_charge_e": -0.03, "bader_charges_e": {"N1": -0.74, "H2": 0.36, "H3": 0.35, "N4": -0.74, "H5": 0.37, "H6": 0.36}, "work_function_eV": {"the_layer_alone": 3.58, "with_it": 3.25}, "wavenumbers_cm-1": "116 159 166 281 339 433 470 886 1010 1030 1170 1319 1509 1518 3163 3173 3294 3295", "to_the_nearest_spectators_Å": ["H3–H(l) 2.21", "H6–H(l) 2.65", "H5–H(l) 2.79"], "structure_Å": "N1 0.00 0.00 2.12; H2 -1.01 -0.19 2.24; H3 0.35 0.61 2.87; N4 0.68 -1.29 2.12; H5 1.69 -1.09 2.20; H6 0.37 -1.88 2.90; Mo(s) -0.10 0.64 -0.11; Mo(s) 0.83 -1.94 -0.09; H(l) -0.82 2.46 2.65; H(l) -0.07 -4.47 2.55; H(l) 4.46 -1.39 2.43"}, "notes": ["Some of the clean face's values are from a cell of another width."], "run_times": ["a search for a fragment's layers with the learned potential PET-MAD (226 atoms): 3,383 s on 16 vCPUs (AMD EPYC).", "anneals by molecular dynamics, and relaxations with a learned potential, and not DFT (154 atoms): 136 s on one shared H100.", "relaxations with a learned potential, and not DFT, 2 runs (154 to 160 atoms): 2 to 3 s each on one shared H100.", "rev-vdW-DF2 relaxation of a slab in our DFT code, 9 runs (154 to 160 atoms): 256 to 1,268 s each on 16 vCPUs (AMD EPYC, Intel Xeon).", "a run of our DFT code that needed more memory, 2 runs (154 to 160 atoms): 186 to 490 s each on 16 vCPUs (AMD EPYC).", "rev-vdW-DF2 single point on a slab in our DFT code, with a search for lower electronic states, 2 runs (154 to 160 atoms): 256 to 259 s each on 32 vCPUs (AMD EPYC).", "a search for a fragment's poses with the learned potential PET-MAD (106 atoms): 119 s on 16 vCPUs (AMD EPYC).", "a search for a fragment's poses among spectators with the learned potential PET-MAD (160 atoms): 542 s on 16 vCPUs (AMD EPYC).", "rev-vdW-DF2 single point on a slab in our DFT code, with a search for lower electronic states, 2 runs (154 atoms): 61 to 548 s each on 16 vCPUs (AMD EPYC).", "r²SCAN+rVV10 single point on a slab in our DFT code, with a search for lower electronic states, 2 runs (154 to 160 atoms): 332 to 560 s each on 16 vCPUs (AMD EPYC).", "optB88-vdW single point on a slab in our DFT code, with a search for lower electronic states, 2 runs (154 to 160 atoms): 117 to 130 s each on 16 vCPUs (AMD EPYC).", "RPBE single point on a slab in our DFT code, with a search for lower electronic states, 2 runs (154 to 160 atoms): 88 to 180 s each on 16 vCPUs (AMD EPYC).", "rev-vdW-DF2 force constants of an adsorbate by finite differences in our DFT code (160 atoms): 2,341 s on 16 vCPUs (Intel Xeon)."]}